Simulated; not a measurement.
{"material": "amorphous Hf₀.₈P₀.₂O₂.₁ on GaN", "family": "amorphous insulators on GaN and silicon carbide", "design": {"channel": "GaN", "host": "Hf", "guest": "P", "share": 0.2, "nitrogen": 0}, "what": "one periodic stack of amorphous Hf₀.₈P₀.₂O₂.₁ and GaN(0001), with two interfaces", "formula": "Ga120Hf24H18N120O72P6", "method": "Quenched from the melt with the learned potential PET-MAD, and partly relaxed in r²SCAN with the channel's inner planes held. The barriers use this stack's line-up, HSE06 edges for the channel, and dielectric-dependent PBE0 edges for the vibrating glass. The channel is two mirrored halves, whose backs are capped with hydrogen and face each other across a gap.", "check_against_measurements": {"summary": "Barriers for holes were compared with 18 photoemission values from three groups, mostly of simple oxides on GaN. A change of insulator within one group's values was 0.63 eV off, against 1.03 eV for predicting no change, but among the metal oxides alone it was hardly better than predicting no change. Barriers for electrons failed the same check (1.6 eV off, no better than no change), and oxynitrides, the interface's own dipole and the other properties are unchecked.", "properties": {"barrier for holes": {"bar": "missed, with an error in a change of 0.63 eV, where 0.5 was allowed and predicting no change gives 1.03", "least_change_taken_as_resolved": "0.65 eV"}}, "failed": {"barrier for electrons": "an error in a change of 1.63 eV, against a bar of 0.50 and 1.60 for predicting no change"}}, "known_limit": "Against 12 measured cases on GaN and SiC, ten of this method's conduction edges were within about 0.8 eV, as often high as low. MgO's was about 3 eV too low, and that of an oxide of Al and Ti 1.5 eV too high. So a change in the barrier for electrons between insulators was no better than predicting none.", "caveats": ["By our own rule, a cell is partly crystallised if its cations' strongest Bragg peak is over half a perfect crystal's. Glassy ones have 0.15 to 0.4 of it, and some lie between.", "The hybrid's gaps of these glasses can miss those of real films by about 2 eV either way. Silica's is 9.9 eV against a measured 8.9 (Afanas'ev and Stesmans, 2000), and MgO's barriers on GaN are 2.3 eV for holes and 0.1 for electrons, against a measured 1.2 and 2.8 (Supardan and colleagues, 2019)."], "against_photoemission": "This very pair wasn't compared. In the check's HfO₂ on GaN, the barrier for holes is 0.31 eV above the median of 2 series of measurements (whose values span 1.3 eV). This design may miss by another amount.", "quench_ps": 13.8, "partly_crystallised": false, "strongest_bragg_peak_of_the_cations": 0.308, "barriers_ev": {"electrons": 2.946, "holes": 0.857}, "r2scan_gap_at_one_k_point_ev": 2.369, "largest_force_left_ev_angstrom": 0.069, "structure_from_learned_potential": {"lattice_angstrom": [[9.567, 5.524, 0.0], [-9.567, 5.524, 0.0], [0.0, 0.0, 43.776]], "sites_fractional": [["Ga", 0.0027, 0.5031, 0.641], ["Ga", 0.1703, 0.8357, 0.6425], ["Ga", 0.0029, 0.0056, 0.6426], ["Ga", 0.1704, 0.3355, 0.6381], ["Ga", 0.3354, 0.6751, 0.6393], ["Ga", 0.3327, 0.1648, 0.6407], ["Ga", 0.4981, 0.5021, 0.6395], ["Ga", 0.6671, 0.8354, 0.6382], ["Ga", 0.5041, 0.0059, 0.6409], ["Ga", 0.673, 0.3373, 0.641], ["Ga", 0.8347, 0.6686, 0.6389], ["Ga", 0.8366, 0.1683, 0.6427], ["N", 0.1658, 0.6695, 0.6258], ["N", 0.3359, 0.9995, 0.6262], ["N", 0.168, 0.1674, 0.6254], ["N", 0.3346, 0.5065, 0.6254], ["N", 0.503, 0.8398, 0.6251], ["N", 0.5021, 0.3348, 0.6278], ["N", 0.6659, 0.6664, 0.6255], ["N", 0.8366, 0.0027, 0.6267], ["N", 0.6717, 0.1704, 0.6264], ["N", 0.8367, 0.5026, 0.6256], ["N", 0.0033, 0.8382, 0.6275], ["N", 0.0017, 0.3352, 0.6272], ["Ga", 0.1661, 0.6673, 0.5815], ["Ga", 0.3336, 0.9992, 0.5818], ["Ga", 0.1665, 0.1658, 0.5813], ["Ga", 0.3336, 0.5013, 0.581], ["Ga", 0.5002, 0.8345, 0.581], ["Ga", 0.5004, 0.3331, 0.582], ["Ga", 0.6665, 0.6664, 0.581], ["Ga", 0.8347, 0.0011, 0.5819], ["Ga", 0.6675, 0.1668, 0.5819], ["Ga", 0.8339, 0.5, 0.5813], ["Ga", 0.0013, 0.8348, 0.5822], ["Ga", 0.9995, 0.3335, 0.5819], ["N", 0.0, 0.5, 0.567], ["N", 0.1667, 0.8333, 0.567], ["N", 0.0, 0.0, 0.567], ["N", 0.1667, 0.3333, 0.567], ["N", 0.3333, 0.6667, 0.567], ["N", 0.3333, 0.1667, 0.567], ["N", 0.5, 0.5, 0.567], ["N", 0.6667, 0.8333, 0.567], ["N", 0.5, 0.0, 0.567], ["N", 0.6667, 0.3333, 0.567], ["N", 0.8333, 0.6667, 0.567], ["N", 0.8333, 0.1667, 0.567], ["Ga", 0.0, 0.5, 0.5223], ["Ga", 0.1667, 0.8333, 0.5223], ["Ga", 0.0, 0.0, 0.5223], ["Ga", 0.1667, 0.3333, 0.5223], ["Ga", 0.3333, 0.6667, 0.5223], ["Ga", 0.3333, 0.1667, 0.5223], ["Ga", 0.5, 0.5, 0.5223], ["Ga", 0.6667, 0.8333, 0.5223], ["Ga", 0.5, 0.0, 0.5223], ["Ga", 0.6667, 0.3333, 0.5223], ["Ga", 0.8333, 0.6667, 0.5223], ["Ga", 0.8333, 0.1667, 0.5223], ["N", 0.1667, 0.6667, 0.5077], ["N", 0.3333, 1.0, 0.5077], ["N", 0.1667, 0.1667, 0.5077], ["N", 0.3333, 0.5, 0.5077], ["N", 0.5, 0.8333, 0.5077], ["N", 0.5, 0.3333, 0.5077], ["N", 0.6667, 0.6667, 0.5077], ["N", 0.8333, 1.0, 0.5077], ["N", 0.6667, 0.1667, 0.5077], ["N", 0.8333, 0.5, 0.5077], ["N", 0.0, 0.8333, 0.5077], ["N", 1.0, 0.3333, 0.5077], ["Ga", 0.1667, 0.6667, 0.463], ["Ga", 0.3333, 1.0, 0.463], ["Ga", 0.1667, 0.1667, 0.463], ["Ga", 0.3333, 0.5, 0.463], ["Ga", 0.5, 0.8333, 0.463], ["Ga", 0.5, 0.3333, 0.463], ["Ga", 0.6667, 0.6667, 0.463], ["Ga", 0.8333, 1.0, 0.463], ["Ga", 0.6667, 0.1667, 0.463], ["Ga", 0.8333, 0.5, 0.463], ["Ga", 0.0, 0.8333, 0.463], ["Ga", 1.0, 0.3333, 0.463], ["N", 0.0, 0.5, 0.4483], ["N", 0.1667, 0.8333, 0.4483], ["N", 0.0, 0.0, 0.4483], ["N", 0.1667, 0.3333, 0.4483], ["N", 0.3333, 0.6667, 0.4483], ["N", 0.3333, 0.1667, 0.4483], ["N", 0.5, 0.5, 0.4483], ["N", 0.6667, 0.8333, 0.4483], ["N", 0.5, 0.0, 0.4483], ["N", 0.6667, 0.3333, 0.4483], ["N", 0.8333, 0.6667, 0.4483], ["N", 0.8333, 0.1667, 0.4483], ["Ga", 0.0, 0.5, 0.4036], ["Ga", 0.1667, 0.8333, 0.4036], ["Ga", 0.0, 0.0, 0.4036], ["Ga", 0.1667, 0.3333, 0.4036], ["Ga", 0.3333, 0.6667, 0.4036], ["Ga", 0.3333, 0.1667, 0.4036], ["Ga", 0.5, 0.5, 0.4036], ["Ga", 0.6667, 0.8333, 0.4036], ["Ga", 0.5, 0.0, 0.4036], ["Ga", 0.6667, 0.3333, 0.4036], ["Ga", 0.8333, 0.6667, 0.4036], ["Ga", 0.8333, 0.1667, 0.4036], ["N", 0.1667, 0.6667, 0.389], ["N", 0.3333, 1.0, 0.389], ["N", 0.1667, 0.1667, 0.389], ["N", 0.3333, 0.5, 0.389], ["N", 0.5, 0.8333, 0.389], ["N", 0.5, 0.3333, 0.389], ["N", 0.6667, 0.6667, 0.389], ["N", 0.8333, 1.0, 0.389], ["N", 0.6667, 0.1667, 0.389], ["N", 0.8333, 0.5, 0.389], ["N", 0.0, 0.8333, 0.389], ["N", 1.0, 0.3333, 0.389], ["H", 0.3333, 1.0, 0.3657], ["H", 0.1667, 0.1667, 0.3657], ["H", 0.3333, 0.5, 0.3657], ["H", 0.5, 0.8333, 0.3657], ["H", 0.6667, 0.6667, 0.3657], ["H", 0.6667, 0.1667, 0.3657], ["H", 0.8333, 0.5, 0.3657], ["H", 0.0, 0.8333, 0.3657], ["H", 1.0, 0.3333, 0.3657], ["Ga", 0.9984, 0.5015, 0.9987], ["Ga", 0.1753, 0.8337, 0.0018], ["Ga", 0.0028, 0.9947, 0.0009], ["Ga", 0.1658, 0.3276, 0.0017], ["Ga", 0.331, 0.6609, 0.9999], ["Ga", 0.334, 0.1667, 0.0011], ["Ga", 0.5015, 0.4995, 0.0008], ["Ga", 0.6686, 0.8294, 0.9987], ["Ga", 0.5035, 0.0033, 0.0031], ["Ga", 0.6667, 0.3355, 0.0005], ["Ga", 0.8344, 0.6631, 1.0], ["Ga", 0.8389, 0.1676, 0.9994], ["N", 0.1669, 0.6631, 0.0147], ["N", 0.3358, 0.0021, 0.0164], ["N", 0.1656, 0.1618, 0.0159], ["N", 0.3324, 0.4955, 0.0149], ["N", 0.5006, 0.831, 0.0134], ["N", 0.4994, 0.3326, 0.0155], ["N", 0.6686, 0.665, 0.015], ["N", 0.8347, 0.9981, 0.0136], ["N", 0.6735, 0.1699, 0.0141], ["N", 0.8347, 0.499, 0.0152], ["N", 0.0041, 0.8281, 0.0148], ["N", 0.0018, 0.3361, 0.0141], ["Ga", 0.1663, 0.6656, 0.0593], ["Ga", 0.3332, 0.0005, 0.0603], ["Ga", 0.1667, 0.1659, 0.0599], ["Ga", 0.3334, 0.4993, 0.0595], ["Ga", 0.5003, 0.8323, 0.0589], ["Ga", 0.5, 0.3334, 0.0596], ["Ga", 0.6671, 0.6665, 0.0593], ["Ga", 0.8333, 0.9997, 0.0588], ["Ga", 0.6685, 0.1681, 0.0592], ["Ga", 0.8339, 0.5002, 0.0593], ["Ga", 0.0004, 0.8322, 0.0594], ["Ga", 0.0001, 0.3343, 0.059], ["N", 0.0, 0.5, 0.0739], ["N", 0.1667, 0.8333, 0.0739], ["N", 0.0, 0.0, 0.0739], ["N", 0.1667, 0.3333, 0.0739], ["N", 0.3333, 0.6667, 0.0739], ["N", 0.3333, 0.1667, 0.0739], ["N", 0.5, 0.5, 0.0739], ["N", 0.6667, 0.8333, 0.0739], ["N", 0.5, 0.0, 0.0739], ["N", 0.6667, 0.3333, 0.0739], ["N", 0.8333, 0.6667, 0.0739], ["N", 0.8333, 0.1667, 0.0739], ["Ga", 0.0, 0.5, 0.1187], ["Ga", 0.1667, 0.8333, 0.1187], ["Ga", 0.0, 0.0, 0.1187], ["Ga", 0.1667, 0.3333, 0.1187], ["Ga", 0.3333, 0.6667, 0.1187], ["Ga", 0.3333, 0.1667, 0.1187], ["Ga", 0.5, 0.5, 0.1187], ["Ga", 0.6667, 0.8333, 0.1187], ["Ga", 0.5, 0.0, 0.1187], ["Ga", 0.6667, 0.3333, 0.1187], ["Ga", 0.8333, 0.6667, 0.1187], ["Ga", 0.8333, 0.1667, 0.1187], ["N", 0.1667, 0.6667, 0.1333], ["N", 0.3333, 1.0, 0.1333], ["N", 0.1667, 0.1667, 0.1333], ["N", 0.3333, 0.5, 0.1333], ["N", 0.5, 0.8333, 0.1333], ["N", 0.5, 0.3333, 0.1333], ["N", 0.6667, 0.6667, 0.1333], ["N", 0.8333, 1.0, 0.1333], ["N", 0.6667, 0.1667, 0.1333], ["N", 0.8333, 0.5, 0.1333], ["N", 0.0, 0.8333, 0.1333], ["N", 1.0, 0.3333, 0.1333], ["Ga", 0.1667, 0.6667, 0.178], ["Ga", 0.3333, 1.0, 0.178], ["Ga", 0.1667, 0.1667, 0.178], ["Ga", 0.3333, 0.5, 0.178], ["Ga", 0.5, 0.8333, 0.178], ["Ga", 0.5, 0.3333, 0.178], ["Ga", 0.6667, 0.6667, 0.178], ["Ga", 0.8333, 1.0, 0.178], ["Ga", 0.6667, 0.1667, 0.178], ["Ga", 0.8333, 0.5, 0.178], ["Ga", 0.0, 0.8333, 0.178], ["Ga", 1.0, 0.3333, 0.178], ["N", 0.0, 0.5, 0.1926], ["N", 0.1667, 0.8333, 0.1926], ["N", 0.0, 0.0, 0.1926], ["N", 0.1667, 0.3333, 0.1926], ["N", 0.3333, 0.6667, 0.1926], ["N", 0.3333, 0.1667, 0.1926], ["N", 0.5, 0.5, 0.1926], ["N", 0.6667, 0.8333, 0.1926], ["N", 0.5, 0.0, 0.1926], ["N", 0.6667, 0.3333, 0.1926], ["N", 0.8333, 0.6667, 0.1926], ["N", 0.8333, 0.1667, 0.1926], ["Ga", 0.0, 0.5, 0.2373], ["Ga", 0.1667, 0.8333, 0.2373], ["Ga", 0.0, 0.0, 0.2373], ["Ga", 0.1667, 0.3333, 0.2373], ["Ga", 0.3333, 0.6667, 0.2373], ["Ga", 0.3333, 0.1667, 0.2373], ["Ga", 0.5, 0.5, 0.2373], ["Ga", 0.6667, 0.8333, 0.2373], ["Ga", 0.5, 0.0, 0.2373], ["Ga", 0.6667, 0.3333, 0.2373], ["Ga", 0.8333, 0.6667, 0.2373], ["Ga", 0.8333, 0.1667, 0.2373], ["N", 0.1667, 0.6667, 0.2519], ["N", 0.3333, 1.0, 0.2519], ["N", 0.1667, 0.1667, 0.2519], ["N", 0.3333, 0.5, 0.2519], ["N", 0.5, 0.8333, 0.2519], ["N", 0.5, 0.3333, 0.2519], ["N", 0.6667, 0.6667, 0.2519], ["N", 0.8333, 1.0, 0.2519], ["N", 0.6667, 0.1667, 0.2519], ["N", 0.8333, 0.5, 0.2519], ["N", 0.0, 0.8333, 0.2519], ["N", 1.0, 0.3333, 0.2519], ["H", 0.3333, 1.0, 0.2752], ["H", 0.1667, 0.1667, 0.2752], ["H", 0.3333, 0.5, 0.2752], ["H", 0.5, 0.8333, 0.2752], ["H", 0.6667, 0.6667, 0.2752], ["H", 0.6667, 0.1667, 0.2752], ["H", 0.8333, 0.5, 0.2752], ["H", 0.0, 0.8333, 0.2752], ["H", 1.0, 0.3333, 0.2752], ["Hf", 0.3477, 0.8944, 0.8782], ["O", 0.8417, 0.162, 0.685], ["O", 0.5299, 0.0703, 0.8657], ["P", 0.97, 0.374, 0.7588], ["O", 0.5147, 0.1159, 0.8109], ["O", 0.83, 0.863, 0.7295], ["P", 0.6155, 0.13, 0.8364], ["Hf", 0.508, 0.8481, 0.7075], ["O", 0.0098, 0.9601, 0.9597], ["Hf", 0.175, 0.0016, 0.7087], ["O", 0.2939, 0.2525, 0.9066], ["O", 0.345, 0.7713, 0.7372], ["O", 0.8332, 0.6591, 0.9576], ["O", 0.6372, 0.362, 0.9046], ["O", 0.1226, 0.0019, 0.7951], ["O", 0.4619, 0.5064, 0.8439], ["O", 0.268, 0.5308, 0.8012], ["O", 0.3288, 0.0093, 0.9179], ["O", 0.6799, 0.5249, 0.733], ["O", 0.0725, 0.0733, 0.7437], ["Hf", 0.1602, 0.0675, 0.9267], ["O", 0.6985, 0.7903, 0.8379], ["O", 0.5645, 0.2195, 0.7395], ["O", 0.6729, 0.7632, 0.9013], ["O", 0.9662, 0.2437, 0.7447], ["Hf", 0.957, 0.4068, 0.8459], ["P", 0.3266, 0.4171, 0.7007], ["Hf", 0.813, 0.4861, 0.9265], ["O", 0.8979, 0.0057, 0.7863], ["Hf", 0.844, 0.8107, 0.9297], ["O", 0.258, 0.2535, 0.8447], ["P", 0.3757, 0.935, 0.9419], ["O", 0.4975, 0.038, 0.9616], ["O", 0.4571, 0.4949, 0.7719], ["Hf", 0.3165, 0.0257, 0.7883], ["O", 0.8227, 0.6476, 0.9027], ["Hf", 0.3223, 0.3689, 0.8082], ["O", 0.3888, 0.7701, 0.8546], ["Hf", 0.4947, 0.6543, 0.929], ["O", 0.1931, 0.8735, 0.8532], ["O", 0.1304, 0.232, 0.789], ["Hf", 0.6607, 0.6324, 0.8647], ["O", 0.2033, 0.3326, 0.6796], ["Hf", 0.4849, 0.3421, 0.9312], ["O", 0.0292, 0.893, 0.9028], ["Hf", 0.1601, 0.5741, 0.926], ["Hf", 0.696, 0.8966, 0.805], ["O", 0.1308, 0.2702, 0.9606], ["O", 0.3472, 0.3162, 0.7214], ["O", 0.0107, 0.5257, 0.6834], ["O", 0.3119, 0.1285, 0.6812], ["Hf", 0.8958, 0.0625, 0.7185], ["Hf", 0.5006, 0.3519, 0.7501], ["O", 0.3143, 0.5654, 0.9029], ["Hf", 0.1658, 0.6677, 0.7123], ["O", 0.1206, 0.3971, 0.8573], ["O", 0.4919, 0.5021, 0.9581], ["Hf", 0.3798, 0.6236, 0.7621], ["P", 0.0063, 0.2318, 0.9384], ["O", 0.2441, 0.8387, 0.961], ["O", 0.3372, 0.7177, 0.68], ["O", 0.999, 0.1175, 0.9172], ["O", 0.8447, 0.3716, 0.7395], ["O", 0.4692, 0.5047, 0.6829], ["O", 0.945, 0.3661, 0.7931], ["O", 0.6585, 0.3668, 0.9599], ["O", 0.2883, 0.0136, 0.7445], ["O", 0.0435, 0.3597, 0.9191], ["O", 0.8073, 0.6476, 0.6807], ["O", 0.4267, 0.855, 0.9217], ["O", 0.6853, 0.0142, 0.7305], ["O", 0.8695, 0.1813, 0.9566], ["O", 0.3951, 0.2487, 0.7876], ["O", 0.671, 0.8035, 0.9571], ["O", 0.9908, 0.5193, 0.9561], ["O", 0.546, 0.7145, 0.7328], ["O", 0.7401, 0.2766, 0.8423], ["Hf", 0.0051, 0.7144, 0.871], ["O", 0.3179, 0.6279, 0.9583], ["O", 0.0069, 0.6804, 0.7298], ["Hf", 0.8464, 0.5245, 0.7101], ["O", 0.9351, 0.4938, 0.8878], ["O", 0.5038, 0.5029, 0.9016], ["O", 0.1676, 0.8358, 0.6857], ["Hf", 0.6922, 0.6992, 0.7104], ["Hf", 0.3012, 0.3978, 0.8756], ["O", 0.1028, 0.5121, 0.7497], ["O", 0.6861, 0.044, 0.8271], ["O", 0.5322, 0.0241, 0.6839], ["Hf", 0.2585, 0.6904, 0.8214], ["O", 0.059, 0.607, 0.8357], ["O", 0.7113, 0.3432, 0.6827], ["O", 0.2931, 0.5087, 0.7203], ["O", 0.0109, 0.021, 0.6853], ["O", 0.1651, 0.7233, 0.9008], ["Hf", 0.6787, 0.1818, 0.7116], ["O", 0.646, 0.8163, 0.6801], ["P", 0.0563, 0.079, 0.7795], ["O", 0.8311, 0.6461, 0.8464], ["O", 0.507, 0.7807, 0.7898], ["O", 0.3289, 0.175, 0.9592], ["O", 0.2782, 0.8339, 0.7941]]}, "structure_after_r2scan": {"lattice_angstrom": [[9.567, 5.524, 0.0], [-9.567, 5.524, 0.0], [0.0, 0.0, 43.776]], "sites_fractional": [["Ga", 0.0035, 0.5019, 0.6412], ["Ga", 0.1704, 0.8338, 0.6421], ["Ga", 0.0024, 0.004, 0.6422], ["Ga", 0.1718, 0.3347, 0.6393], ["Ga", 0.3351, 0.6732, 0.6395], ["Ga", 0.3319, 0.1628, 0.6412], ["Ga", 0.4984, 0.5013, 0.64], ["Ga", 0.6681, 0.8345, 0.6383], ["Ga", 0.504, 0.0045, 0.6408], ["Ga", 0.6731, 0.3359, 0.6411], ["Ga", 0.8354, 0.6673, 0.6387], ["Ga", 0.8368, 0.1672, 0.6427], ["N", 0.1664, 0.6681, 0.6257], ["N", 0.336, 0.9987, 0.6261], ["N", 0.1683, 0.1672, 0.6256], ["N", 0.335, 0.505, 0.6256], ["N", 0.5031, 0.8382, 0.6253], ["N", 0.5017, 0.3337, 0.628], ["N", 0.666, 0.665, 0.6255], ["N", 0.8366, 0.002, 0.6263], ["N", 0.6718, 0.1693, 0.6264], ["N", 0.8373, 0.5011, 0.6256], ["N", 0.0036, 0.837, 0.6272], ["N", 0.0033, 0.3344, 0.6274], ["Ga", 0.1662, 0.6671, 0.5816], ["Ga", 0.3336, 0.9993, 0.5818], ["Ga", 0.1666, 0.1661, 0.5816], ["Ga", 0.3335, 0.501, 0.5812], ["Ga", 0.5001, 0.8344, 0.5812], ["Ga", 0.5002, 0.3329, 0.5823], ["Ga", 0.6664, 0.6662, 0.5811], ["Ga", 0.8346, 0.0011, 0.5819], ["Ga", 0.6675, 0.1667, 0.582], ["Ga", 0.834, 0.4998, 0.5814], ["Ga", 0.0013, 0.8347, 0.5822], ["Ga", 1.0, 0.3334, 0.5822], ["N", 0.0, 0.5, 0.567], ["N", 0.1667, 0.8333, 0.567], ["N", 0.0, 0.0, 0.567], ["N", 0.1667, 0.3333, 0.567], ["N", 0.3333, 0.6667, 0.567], ["N", 0.3333, 0.1667, 0.567], ["N", 0.5, 0.5, 0.567], ["N", 0.6667, 0.8333, 0.567], ["N", 0.5, 0.0, 0.567], ["N", 0.6667, 0.3333, 0.567], ["N", 0.8333, 0.6667, 0.567], ["N", 0.8333, 0.1667, 0.567], ["Ga", 0.0, 0.5, 0.5223], ["Ga", 0.1667, 0.8333, 0.5223], ["Ga", 0.0, 0.0, 0.5223], ["Ga", 0.1667, 0.3333, 0.5223], ["Ga", 0.3333, 0.6667, 0.5223], ["Ga", 0.3333, 0.1667, 0.5223], ["Ga", 0.5, 0.5, 0.5223], ["Ga", 0.6667, 0.8333, 0.5223], ["Ga", 0.5, 0.0, 0.5223], ["Ga", 0.6667, 0.3333, 0.5223], ["Ga", 0.8333, 0.6667, 0.5223], ["Ga", 0.8333, 0.1667, 0.5223], ["N", 0.1667, 0.6667, 0.5077], ["N", 0.3333, 1.0, 0.5077], ["N", 0.1667, 0.1667, 0.5077], ["N", 0.3333, 0.5, 0.5077], ["N", 0.5, 0.8333, 0.5077], ["N", 0.5, 0.3333, 0.5077], ["N", 0.6667, 0.6667, 0.5077], ["N", 0.8333, 1.0, 0.5077], ["N", 0.6667, 0.1667, 0.5077], ["N", 0.8333, 0.5, 0.5077], ["N", 0.0, 0.8333, 0.5077], ["N", 1.0, 0.3333, 0.5077], ["Ga", 0.1667, 0.6667, 0.463], ["Ga", 0.3333, 1.0, 0.463], ["Ga", 0.1667, 0.1667, 0.463], ["Ga", 0.3333, 0.5, 0.463], ["Ga", 0.5, 0.8333, 0.463], ["Ga", 0.5, 0.3333, 0.463], ["Ga", 0.6667, 0.6667, 0.463], ["Ga", 0.8333, 1.0, 0.463], ["Ga", 0.6667, 0.1667, 0.463], ["Ga", 0.8333, 0.5, 0.463], ["Ga", 0.0, 0.8333, 0.463], ["Ga", 1.0, 0.3333, 0.463], ["N", 0.0, 0.5, 0.4483], ["N", 0.1667, 0.8333, 0.4483], ["N", 0.0, 0.0, 0.4483], ["N", 0.1667, 0.3333, 0.4483], ["N", 0.3333, 0.6667, 0.4483], ["N", 0.3333, 0.1667, 0.4483], ["N", 0.5, 0.5, 0.4483], ["N", 0.6667, 0.8333, 0.4483], ["N", 0.5, 0.0, 0.4483], ["N", 0.6667, 0.3333, 0.4483], ["N", 0.8333, 0.6667, 0.4483], ["N", 0.8333, 0.1667, 0.4483], ["Ga", 0.0, 0.5, 0.4036], ["Ga", 0.1667, 0.8333, 0.4036], ["Ga", 0.0, 0.0, 0.4036], ["Ga", 0.1667, 0.3333, 0.4036], ["Ga", 0.3333, 0.6667, 0.4036], ["Ga", 0.3333, 0.1667, 0.4036], ["Ga", 0.5, 0.5, 0.4036], ["Ga", 0.6667, 0.8333, 0.4036], ["Ga", 0.5, 0.0, 0.4036], ["Ga", 0.6667, 0.3333, 0.4036], ["Ga", 0.8333, 0.6667, 0.4036], ["Ga", 0.8333, 0.1667, 0.4036], ["N", 0.1667, 0.6667, 0.389], ["N", 0.3333, 1.0, 0.389], ["N", 0.1667, 0.1667, 0.389], ["N", 0.3333, 0.5, 0.389], ["N", 0.5, 0.8333, 0.389], ["N", 0.5, 0.3333, 0.389], ["N", 0.6667, 0.6667, 0.389], ["N", 0.8333, 1.0, 0.389], ["N", 0.6667, 0.1667, 0.389], ["N", 0.8333, 0.5, 0.389], ["N", 0.0, 0.8333, 0.389], ["N", 1.0, 0.3333, 0.389], ["H", 0.3333, 1.0, 0.3657], ["H", 0.1667, 0.1667, 0.3657], ["H", 0.3333, 0.5, 0.3657], ["H", 0.5, 0.8333, 0.3657], ["H", 0.6667, 0.6667, 0.3657], ["H", 0.6667, 0.1667, 0.3657], ["H", 0.8333, 0.5, 0.3657], ["H", 0.0, 0.8333, 0.3657], ["H", 1.0, 0.3333, 0.3657], ["Ga", 0.9941, 0.5014, 0.9986], ["Ga", 0.1706, 0.8332, 0.0014], ["Ga", 0.9992, 0.9953, 0.0008], ["Ga", 0.1621, 0.3279, 0.0015], ["Ga", 0.327, 0.6609, 0.0005], ["Ga", 0.3298, 0.1665, 0.0006], ["Ga", 0.4981, 0.5, 0.0008], ["Ga", 0.6645, 0.8301, 0.9992], ["Ga", 0.4987, 0.0026, 0.0021], ["Ga", 0.662, 0.3355, 0.9999], ["Ga", 0.8305, 0.6635, 0.9998], ["Ga", 0.8356, 0.1689, 0.9993], ["N", 0.1628, 0.6635, 0.0148], ["N", 0.3321, 0.0017, 0.0159], ["N", 0.1624, 0.1625, 0.0158], ["N", 0.3289, 0.4955, 0.0151], ["N", 0.4968, 0.8319, 0.0136], ["N", 0.4953, 0.3323, 0.0154], ["N", 0.6653, 0.6654, 0.0152], ["N", 0.8319, 0.9996, 0.0136], ["N", 0.6687, 0.1691, 0.0136], ["N", 0.8303, 0.4986, 0.015], ["N", 0.0007, 0.8287, 0.0147], ["N", 0.9987, 0.3366, 0.0142], ["Ga", 0.1657, 0.6657, 0.0593], ["Ga", 0.3327, 0.0005, 0.0599], ["Ga", 0.1664, 0.166, 0.0597], ["Ga", 0.3329, 0.4992, 0.0594], ["Ga", 0.4998, 0.8328, 0.0589], ["Ga", 0.4994, 0.3333, 0.0594], ["Ga", 0.6668, 0.6664, 0.0593], ["Ga", 0.8331, 0.0, 0.0587], ["Ga", 0.6678, 0.1679, 0.0589], ["Ga", 0.8333, 0.5002, 0.0591], ["Ga", 1.0, 0.8323, 0.0592], ["Ga", 0.9999, 0.3345, 0.059], ["N", 0.0, 0.5, 0.0739], ["N", 0.1667, 0.8333, 0.0739], ["N", 0.0, 0.0, 0.0739], ["N", 0.1667, 0.3333, 0.0739], ["N", 0.3333, 0.6667, 0.0739], ["N", 0.3333, 0.1667, 0.0739], ["N", 0.5, 0.5, 0.0739], ["N", 0.6667, 0.8333, 0.0739], ["N", 0.5, 0.0, 0.0739], ["N", 0.6667, 0.3333, 0.0739], ["N", 0.8333, 0.6667, 0.0739], ["N", 0.8333, 0.1667, 0.0739], ["Ga", 0.0, 0.5, 0.1187], ["Ga", 0.1667, 0.8333, 0.1187], ["Ga", 0.0, 0.0, 0.1187], ["Ga", 0.1667, 0.3333, 0.1187], ["Ga", 0.3333, 0.6667, 0.1187], ["Ga", 0.3333, 0.1667, 0.1187], ["Ga", 0.5, 0.5, 0.1187], ["Ga", 0.6667, 0.8333, 0.1187], ["Ga", 0.5, 0.0, 0.1187], ["Ga", 0.6667, 0.3333, 0.1187], ["Ga", 0.8333, 0.6667, 0.1187], ["Ga", 0.8333, 0.1667, 0.1187], ["N", 0.1667, 0.6667, 0.1333], ["N", 0.3333, 1.0, 0.1333], ["N", 0.1667, 0.1667, 0.1333], ["N", 0.3333, 0.5, 0.1333], ["N", 0.5, 0.8333, 0.1333], ["N", 0.5, 0.3333, 0.1333], ["N", 0.6667, 0.6667, 0.1333], ["N", 0.8333, 1.0, 0.1333], ["N", 0.6667, 0.1667, 0.1333], ["N", 0.8333, 0.5, 0.1333], ["N", 0.0, 0.8333, 0.1333], ["N", 1.0, 0.3333, 0.1333], ["Ga", 0.1667, 0.6667, 0.178], ["Ga", 0.3333, 1.0, 0.178], ["Ga", 0.1667, 0.1667, 0.178], ["Ga", 0.3333, 0.5, 0.178], ["Ga", 0.5, 0.8333, 0.178], ["Ga", 0.5, 0.3333, 0.178], ["Ga", 0.6667, 0.6667, 0.178], ["Ga", 0.8333, 1.0, 0.178], ["Ga", 0.6667, 0.1667, 0.178], ["Ga", 0.8333, 0.5, 0.178], ["Ga", 0.0, 0.8333, 0.178], ["Ga", 1.0, 0.3333, 0.178], ["N", 0.0, 0.5, 0.1926], ["N", 0.1667, 0.8333, 0.1926], ["N", 0.0, 0.0, 0.1926], ["N", 0.1667, 0.3333, 0.1926], ["N", 0.3333, 0.6667, 0.1926], ["N", 0.3333, 0.1667, 0.1926], ["N", 0.5, 0.5, 0.1926], ["N", 0.6667, 0.8333, 0.1926], ["N", 0.5, 0.0, 0.1926], ["N", 0.6667, 0.3333, 0.1926], ["N", 0.8333, 0.6667, 0.1926], ["N", 0.8333, 0.1667, 0.1926], ["Ga", 0.0, 0.5, 0.2373], ["Ga", 0.1667, 0.8333, 0.2373], ["Ga", 0.0, 0.0, 0.2373], ["Ga", 0.1667, 0.3333, 0.2373], ["Ga", 0.3333, 0.6667, 0.2373], ["Ga", 0.3333, 0.1667, 0.2373], ["Ga", 0.5, 0.5, 0.2373], ["Ga", 0.6667, 0.8333, 0.2373], ["Ga", 0.5, 0.0, 0.2373], ["Ga", 0.6667, 0.3333, 0.2373], ["Ga", 0.8333, 0.6667, 0.2373], ["Ga", 0.8333, 0.1667, 0.2373], ["N", 0.1667, 0.6667, 0.2519], ["N", 0.3333, 1.0, 0.2519], ["N", 0.1667, 0.1667, 0.2519], ["N", 0.3333, 0.5, 0.2519], ["N", 0.5, 0.8333, 0.2519], ["N", 0.5, 0.3333, 0.2519], ["N", 0.6667, 0.6667, 0.2519], ["N", 0.8333, 1.0, 0.2519], ["N", 0.6667, 0.1667, 0.2519], ["N", 0.8333, 0.5, 0.2519], ["N", 0.0, 0.8333, 0.2519], ["N", 1.0, 0.3333, 0.2519], ["H", 0.3333, 1.0, 0.2752], ["H", 0.1667, 0.1667, 0.2752], ["H", 0.3333, 0.5, 0.2752], ["H", 0.5, 0.8333, 0.2752], ["H", 0.6667, 0.6667, 0.2752], ["H", 0.6667, 0.1667, 0.2752], ["H", 0.8333, 0.5, 0.2752], ["H", 0.0, 0.8333, 0.2752], ["H", 1.0, 0.3333, 0.2752], ["Hf", 0.3291, 0.8896, 0.8761], ["O", 0.8415, 0.1599, 0.6847], ["O", 0.5108, 0.0646, 0.8632], ["P", 0.9611, 0.3667, 0.7584], ["O", 0.5134, 0.094, 0.807], ["O", 0.8319, 0.8599, 0.7298], ["P", 0.6063, 0.1245, 0.835], ["Hf", 0.5094, 0.8437, 0.7072], ["O", 0.001, 0.9621, 0.9596], ["Hf", 0.1681, 0.9904, 0.7081], ["O", 0.2806, 0.2561, 0.9061], ["O", 0.3494, 0.7662, 0.7378], ["O", 0.825, 0.6609, 0.9578], ["O", 0.6238, 0.3687, 0.9041], ["O", 0.1276, 0.9992, 0.7937], ["O", 0.4536, 0.4989, 0.8444], ["O", 0.274, 0.5277, 0.8], ["O", 0.3146, 0.0071, 0.9169], ["O", 0.6833, 0.5218, 0.7327], ["O", 0.0725, 0.0687, 0.7426], ["Hf", 0.1489, 0.0704, 0.9261], ["O", 0.6938, 0.7924, 0.8407], ["O", 0.5558, 0.2079, 0.7394], ["O", 0.6602, 0.7642, 0.9023], ["O", 0.9565, 0.2346, 0.7454], ["Hf", 0.9331, 0.4113, 0.8469], ["P", 0.3331, 0.4183, 0.7022], ["Hf", 0.8003, 0.4872, 0.9263], ["O", 0.9056, 0.0056, 0.7869], ["Hf", 0.8322, 0.8127, 0.93], ["O", 0.2265, 0.2596, 0.8448], ["P", 0.3598, 0.9313, 0.9406], ["O", 0.4832, 0.03, 0.9604], ["O", 0.4684, 0.495, 0.7736], ["Hf", 0.3129, 0.0049, 0.7866], ["O", 0.8106, 0.6507, 0.9027], ["Hf", 0.3222, 0.3615, 0.8078], ["O", 0.3594, 0.7548, 0.854], ["Hf", 0.484, 0.6565, 0.9295], ["O", 0.1751, 0.88, 0.8532], ["O", 0.1367, 0.2312, 0.7863], ["Hf", 0.6484, 0.6286, 0.8659], ["O", 0.2096, 0.3356, 0.6808], ["Hf", 0.4711, 0.3437, 0.9308], ["O", 0.0142, 0.8971, 0.9023], ["Hf", 0.153, 0.5821, 0.9263], ["Hf", 0.7121, 0.9084, 0.8079], ["O", 0.1235, 0.2722, 0.9603], ["O", 0.3607, 0.3183, 0.7216], ["O", 0.0127, 0.522, 0.6834], ["O", 0.305, 0.1223, 0.6813], ["Hf", 0.8924, 0.0573, 0.7182], ["Hf", 0.5076, 0.3506, 0.7517], ["O", 0.304, 0.5704, 0.9035], ["Hf", 0.1678, 0.6616, 0.7133], ["O", 0.1207, 0.4385, 0.8542], ["O", 0.4828, 0.5029, 0.9585], ["Hf", 0.4004, 0.6332, 0.7641], ["P", 0.9998, 0.2373, 0.9381], ["O", 0.2276, 0.8351, 0.9597], ["O", 0.3369, 0.7098, 0.6804], ["O", 0.9863, 0.1194, 0.9174], ["O", 0.835, 0.3627, 0.7392], ["O", 0.4729, 0.5089, 0.6833], ["O", 0.9384, 0.3655, 0.7927], ["O", 0.6473, 0.3653, 0.9595], ["O", 0.2795, 0.9902, 0.7433], ["O", 0.0427, 0.3655, 0.9182], ["O", 0.8093, 0.6438, 0.6802], ["O", 0.4054, 0.8472, 0.9202], ["O", 0.6838, 0.0103, 0.7296], ["O", 0.8645, 0.1924, 0.9565], ["O", 0.3937, 0.2382, 0.7884], ["O", 0.6615, 0.8052, 0.9578], ["O", 0.9822, 0.5189, 0.9561], ["O", 0.5488, 0.7097, 0.7312], ["O", 0.717, 0.2781, 0.8402], ["Hf", 0.9897, 0.7214, 0.8704], ["O", 0.3097, 0.6309, 0.959], ["O", 0.0084, 0.6793, 0.7291], ["Hf", 0.849, 0.5214, 0.7099], ["O", 0.9132, 0.4856, 0.8884], ["O", 0.4882, 0.5047, 0.902], ["O", 0.1668, 0.8294, 0.6847], ["Hf", 0.6965, 0.6961, 0.7102], ["Hf", 0.2896, 0.4062, 0.8752], ["O", 0.0913, 0.5022, 0.748], ["O", 0.6944, 0.0516, 0.8308], ["O", 0.5302, 0.0188, 0.6834], ["Hf", 0.223, 0.6536, 0.8229], ["O", 0.0266, 0.6065, 0.8346], ["O", 0.7106, 0.3392, 0.6825], ["O", 0.2991, 0.5054, 0.7231], ["O", 0.0063, 0.0141, 0.6846], ["O", 0.1439, 0.7191, 0.8991], ["Hf", 0.6744, 0.1773, 0.7116], ["O", 0.653, 0.818, 0.6799], ["P", 0.0619, 0.077, 0.7783], ["O", 0.8122, 0.6374, 0.8464], ["O", 0.5383, 0.796, 0.7878], ["O", 0.3189, 0.1741, 0.9588], ["O", 0.2657, 0.8105, 0.7958]]}, "definitions": "The barrier for holes is the channel's valence edge less the insulator's, and that for electrons is the insulator's conduction edge less the channel's. By our own rule, the glass's valence edge passes over one filled level for every 20 anions, which in oxides usually puts it 0.2 to 0.7 eV under the highest, and with nitrogen can put it further. Its conduction edge passes over up to as many empty levels that are spread over fewer than ten atoms.", "run_times": ["r²SCAN and HSE06 on the channel's crystal (4 atoms): 11 s on 16 vCPUs (Intel Xeon).", "melt, quench and vibrations of the glass with PET-MAD, 6 runs (93 atoms): 1,009 to 1,897 s each on 4 vCPUs (AMD EPYC, Intel Xeon).", "r²SCAN relaxation of the glass in the DFT code, 6 runs (93 atoms): 113 to 845 s each on 16 vCPUs (AMD EPYC).", "levels of the glass in the DFT code, once with HSE06 and twice with dielectric-dependent PBE0, 6 runs (93 atoms): 370 to 1,429 s each on 16 vCPUs (AMD EPYC, Intel Xeon).", "melt and quench of the insulator on the channel with PET-MAD, 10 runs (270 atoms): 694 to 1,457 s each on 16 vCPUs (AMD EPYC, Intel Xeon).", "r²SCAN relaxation of the stack in the DFT code, 10 runs (360 atoms): 513 to 949 s each on 16 vCPUs (Intel Xeon)."]}